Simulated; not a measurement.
{"formula": "KAgLa2Br8", "space_group": "P2/m", "property": "relaxed structure and formation energy", "method": {"name": "r²SCAN+rVV10", "program": "dft"}, "notes": ["A learned potential took the relaxation's first steps, and DFT finished it. No distortion of lower symmetry was looked for, except any that an order of spins or orbitals brings, so the crystal may be unstable against one.", "The hull is built from a list of measured and predicted phases of these elements, in the same method. Most of those were relaxed by a learned potential and then loosely by DFT, which in a few left the potential's cell as it was.", "In our tests the cohesive energies of 22 transition metals missed by 0.4 eV per atom on average, and a compound carries its elements' errors in proportion.", "A label such as Br1 counts that element's sites, in the structure's order.", "The formation energy is relative to bcc K, fcc Ag, double hcp La and solid Br₂.", "Our list of phases has no other structure of this formula, so none was compared.", "r²SCAN+rVV10 puts Cu's and Ag's filled d levels too high, so such a compound's gap is typically 1 to 2 eV too narrow, and can close."], "structure": {"cell": {"a": 6.761, "b": 9.046, "c": 6.958, "beta": 93.05}, "sites": [["K", "1a", 0, 0, 0], ["Ag", "1b", 0, 0.5, 0], ["La", "2l", 0.5, 0.2574, 0.5], ["Br", "2m", 0.2628, 0, 0.6307], ["Br", "2n", 0.2545, 0.5, 0.6504], ["Br", "4o", 0.2517, 0.2767, 0.1506]], "relaxed_in": "r²SCAN+rVV10", "before_relaxation": {"source": "a calculated one from the Alexandria database", "space_group": "P2/m", "cell": {"a": 7.043, "b": 9.135, "c": 7.259, "beta": 95.2}, "sites": [["K", "1a", 0, 0, 0], ["Ag", "1b", 0, 0.5, 0], ["La", "2l", 0.5, 0.2573, 0.5], ["Br", "2m", 0.2874, 0, 0.6431], ["Br", "2n", 0.279, 0.5, 0.6527], ["Br", "4o", 0.2377, 0.2782, 0.1686]]}}, "values": {"formation_energy_eV_per_atom": -1.84, "energy_above_hull_meV_per_atom": 109, "cohesive_energy_eV_per_atom": 3.87, "band_gap_eV": 2.95, "gap_is_direct": true, "least_direct_gap_eV": 2.95, "density_g_per_cm3": 4.16, "volume_Å3_per_atom": 35.41, "magnetic_order": "none", "dimensions_of_bonding": 3, "is_polar": false, "nearest_neighbours_Å": {"Ag–Br": 2.81, "La–Br": 2.89, "K–Br": 3.17}, "neighbours": {"K": "6 Br (4 at 3.17 and 2 at 3.20 Å) [KBr₆ octahedron, angles 76 to 104°]", "Ag": "6 Br (4 at 2.81 and 2 at 3.05 Å) [AgBr₆ octahedron, angles 87 to 93°]", "La": "6 Br (2 at 2.89, 2 at 2.98 and 2 at 3.00 Å) [LaBr₆ octahedron, angles 78 to 99°]", "Br1": "2 La at 3.00 Å and 1 K at 3.20 Å", "Br2": "2 La at 2.98 Å and 1 Ag at 3.05 Å", "Br3": "1 Ag at 2.81 Å, 1 La at 2.89 Å and 1 K at 3.17 Å"}, "lowest_mixture_of_other_formulas": [{"formula": "LaBr3", "space_group": "P6_3/m", "share_of_atoms": 0.5, "formation_energy_eV_per_atom": -2.301, "structure_is_from": "the Materials Project"}, {"formula": "K2LaBr5", "space_group": "Pnma", "share_of_atoms": 0.333, "formation_energy_eV_per_atom": -2.177, "structure_is_from": "the Materials Project"}, {"formula": "AgBr", "space_group": "Fm-3m", "share_of_atoms": 0.167, "formation_energy_eV_per_atom": -0.436, "structure_is_from": "the Materials Project"}], "energy_above_that_mixture_meV_per_atom": 109}, "notes_on_the_results": {"notes": ["Through its 6 Br, Ag shares corners with 8 La. Through its 6 Br, La shares edges with 2 La, and corners with 4 Ag. That count leaves out K.", "No moments survive from a start with parallel spins.", "The band gap is direct, at Γ."], "on_the_method": {"known_error": "On compounds with a large volume per atom in our tests, it missed measured formation enthalpies by 0.06 eV per atom and volumes by 1.7% on average. Its competing phases and elements may have used any of our builds. Put on one zero, their energies agreed within 0.13 meV per atom in nine of ten, but about one magnetic run in fifty ended in another state."}}, "run_times": {"relaxation_and_ground_state": ["The learned potential PET-MAD, first guess at the structure, which DFT may not use (12 atoms): 11 s on 4 vCPUs (AMD EPYC).", "r²SCAN+rVV10 single point (12 atoms, 24 k-points, spin-polarised): 47 s on 4 vCPUs (Intel Xeon).", "r²SCAN+rVV10 relaxation, 2 runs (12 atoms): 13 s (96 k-points, 2 steps) and 21 s (24 k-points, 8 steps) on 16 vCPUs (Intel Xeon).", "r²SCAN+rVV10 single point with band energies (12 atoms, 24 k-points, bands at 80 k-points): 24 s on 16 vCPUs (Intel Xeon).", "r²SCAN+rVV10 single point with band energies (12 atoms, 24 k-points, bands at 5 k-points): 16 s on 4 vCPUs (Intel Xeon).", "Together these used 20 vCPU-minutes."]}}